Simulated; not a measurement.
{"formula": "NiRhIr6", "space_group": "P4/mmm", "property": "orbital make-up of the electronic states", "method": {"name": "r²SCAN, with Löwdin's projections of the states", "program": "our DFT code", "known_error": "In our tests on 61 crystals, our DFT code and VASP agreed within 0.05 eV on a centre and 1 point on a share nine times in ten, but another choice of orbitals often changes a share by 10 to 60% of itself, and typically moves a centre by 0.1 eV, or by 0.3 for an early metal's d and 0.7 for a metal's p."}, "notes": ["Our DFT code projects the states on free atoms' orbitals, made orthogonal by Löwdin's method, and our own script averages over energy, so counts and shares are approximate.", "A shell's centre is the mean energy of the middle 80% of its filled states, over all its element's atoms, and its marks are the means around their 10% and 90% points. Its count includes its share of the bonds, so a formally empty shell has one too.", "Energies are from the Fermi level, and states are counted down to −12 eV. A shell may have gaps between its marks, so its centre is a mean and needn't be a level. Weight in a distant band can pull a mark far out, and the centre too.", "Densities of states are of both spins, and are converged to about 5%, except beside narrow peaks and in dips. Those at the Fermi level are averaged over about 0.1 eV, so beside a steep edge they take in its tail.", "The rest of the states lies in shells that aren't named, such as most elements' outer s, or in no orbital, as between the atoms. Most metals' empty p shells aren't projected on, so their neighbours' counts and shares take in part of that weight.", "These states are calculated without spin–orbit coupling, which would split Ir 5d.", "The remaining notes are on the crystal's structure and ground state.", "r²SCAN can give a metal moments that are too large, or that the real one lacks, and can choose the wrong order."], "structure": {"cell": {"a": 3.814, "c": 7.587}, "sites": [["Ni", "1a", 0, 0, 0], ["Rh", "1b", 0, 0, 0.5], ["Ir", "1c", 0.5, 0.5, 0], ["Ir", "1d", 0.5, 0.5, 0.5], ["Ir", "4i", 0, 0.5, 0.2477]], "relaxed_in": "r²SCAN", "starting_structure": "a calculated one from the Alexandria database"}, "values": {"filled_shells": {"Ni 3d": {"electrons_per_atom": 8.7, "centre_eV": -2.37, "lower_mark_eV": -4.6, "upper_mark_eV": -0.7}, "Rh 4d": {"electrons_per_atom": 8.1, "centre_eV": -3.73, "lower_mark_eV": -6.6, "upper_mark_eV": -1.1}, "Ir 5d": {"electrons_per_atom": 7.9, "centre_eV": -3.76, "lower_mark_eV": -6.6, "upper_mark_eV": -0.8}}, "states_at_the_fermi_level_per_eV_per_atom": 0.86, "mean_states_per_eV_per_atom_in_ranges_from_the_fermi_level": {"−1.5 to 0 eV": 1.1, "−0.3 to 0 eV": 1.02, "0 to 0.3 eV": 1.0, "0 to 1.5 eV": 0.97}, "shares_at_the_fermi_level_percent": {"Ir 5d": 72, "Ni 3d": 11, "Rh 4d": 11, "the rest": 6}, "states_at_the_fermi_level_per_eV_per_atom_of_its_element": {"Ni 3d": 0.75, "Rh 4d": 0.75, "Ir 5d": 0.83}}, "ground_state": {"method": "r²SCAN", "program": "our DFT code", "energy_above_hull_meV_per_atom": 50, "magnetic_order": "antiferromagnetic"}, "notes_on_the_results": {"notes": ["Within 1.5 eV of the Fermi level the density of states, per eV and atom and averaged over about 0.1 eV, is highest (1.42) at +0.45 eV. Within 1.5 eV of the Fermi level it is lowest (0.54) at the upper end of that range."]}, "run_times": {"this_property": ["Our DFT code, r²SCAN single point with density of states (16 atoms, 243 k-points, 1,445-point k-mesh for the density of states, spin-polarised): 66 s on 16 vCPUs (Intel Xeon)."]}}